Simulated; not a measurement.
{"formula": "Cd3(AsO4)2", "space_group": "P-1", "property": "spin–orbit splittings at the band edges", "method": {"name": "r²SCAN with spin–orbit coupling", "program": "dft", "known_error": "In our tests on 11 semiconductors with no atom heavier than tellurium, r²SCAN's split-off energies were typically 5% under the measured ones (in Carrier and Wei, arXiv:cond-mat/0403409), while its gaps are usually too narrow, and its spin splittings have had only one test against measurement (Sakano et al., arXiv:1205.3005)."}, "notes": ["The bands, and so the gap, were made self-consistent with spin–orbit coupling, with no atom moved.", "The crystal has an inversion, which with time reversal keeps every level twofold, so no band's spins are split.", "Coordinates of k are in the reciprocal axes of the conventional cell.", "The remaining notes are on the crystal's structure and ground state.", "The gap of an oxide of Zn, Cd, In or tetravalent Sn in r²SCAN is often half the real one."], "structure": {"cell": {"a": 5.466, "b": 5.384, "c": 6.805, "alpha": 69.42, "beta": 84.1, "gamma": 68.58}, "sites": [["Cd", "1a", 0, 0, 0], ["Cd", "2i", 0.2483, 0.5358, 0.6437], ["As", "2i", 0.3689, 0.1634, 0.2257], ["O", "2i", 0.1799, 0.3803, 0.3557], ["O", "2i", 0.2296, 0.2607, 0.9866], ["O", "2i", 0.3261, 0.8195, 0.7947], ["O", "2i", 0.364, 0.8283, 0.3421]], "relaxed_in": "r²SCAN", "starting_structure": "a calculated one from the Open Quantum Materials Database"}, "values": {"r²SCAN_gap_without_the_coupling_eV": 2.19, "r²SCAN_gap_with_the_coupling_eV": 2.19, "valence_top_at": "near k = (0.25, 0.08, 0.5)", "conduction_bottom_at": "Γ", "valence_spin_splitting_meV": 0, "valence_spin_splitting_coefficient_α_eV_Å": 0, "conduction_spin_splitting_meV": 0, "conduction_spin_splitting_coefficient_α_eV_Å": 0}, "ground_state": {"method": "r²SCAN", "program": "dft", "energy_above_hull_meV_per_atom": 10, "magnetic_order": "none"}, "notes_on_the_results": {"notes": ["Without the coupling, neither edge is a threefold level that lies clear of the other bands, so no split-off energy is given.", "The remaining notes are on the crystal's structure and ground state.", "The crystal lies 10 meV per atom above another structure of this formula, a measured one (COD 8103650) in space group P2_1/c."]}, "run_times": {"this_property": ["r²SCAN+SOC single point with band energies (13 atoms, 60 k-points, with a search for the band edges over many further k-points): 25 s on 16 vCPUs (Intel Xeon)."]}}